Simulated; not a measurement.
{"formula": "Zr2FeCu", "space_group": "Fm-3m", "property": "relaxed structure and formation energy", "method": {"name": "r²SCAN", "program": "dft", "known_error": "On magnetic metals in our tests, it missed measured formation enthalpies by 0.08 eV per atom and volumes by 2% on average. Its competing phases and elements may have used any of our builds. Put on one zero, their energies agreed within 0.13 meV per atom in nine of ten, but about one magnetic run in fifty ended in another state."}, "notes": ["A learned potential took the relaxation's first steps, and DFT finished it. No distortion of lower symmetry was looked for, except any that an order of spins or orbitals brings, so the crystal may be unstable against one.", "The hull is built from a list of measured and predicted phases of these elements, in the same method. Most of those were relaxed by a learned potential and then loosely by DFT, which in a few left the potential's cell as it was.", "In our tests the cohesive energies of 22 transition metals missed by 0.4 eV per atom on average, and a compound carries its elements' errors in proportion.", "The states at the Fermi level are averaged over about 0.1 eV.", "The formation energy is relative to ω-Zr (lower in r²SCAN than its usual form), ferromagnetic bcc Fe and fcc Cu.", "Our list of phases has no other structure of this formula, so none was compared.", "r²SCAN puts the magnetic metals Cr, Fe and Co too low in energy beside many of their compounds, so one that has been made can seem unstable, most of all where that element is among its competing phases. In our tests, the formation energies of CoSb, Co₂P, Zr₂Co, HfCo₂, FeGe, FeSi and Cr₃Si lay about 0.1 to 0.2 eV per atom above measured ones, but those of Pt's alloys with Cr or Fe (CrPt₃, FePt, FePt₃ and Fe₃Pt) lay about as far below.", "r²SCAN can give a metal moments that are too large, or that the real one lacks, and can choose the wrong order."], "structure": {"cell": {"a": 6.472}, "sites": [["Zr", "8c", 0.25, 0.25, 0.25], ["Fe", "4a", 0, 0, 0], ["Cu", "4b", 0.5, 0.5, 0.5]], "relaxed_in": "r²SCAN", "before_relaxation": {"source": "a calculated one from the Alexandria database", "space_group": "Fm-3m", "cell": {"a": 6.461}, "sites": [["Zr", "8c", 0.25, 0.25, 0.25], ["Fe", "4a", 0, 0, 0], ["Cu", "4b", 0.5, 0.5, 0.5]]}}, "values": {"formation_energy_eV_per_atom": -0.075, "energy_above_hull_meV_per_atom": 89, "cohesive_energy_eV_per_atom": 5.06, "band_gap_eV": 0.0, "states_at_fermi_level_per_eV_per_atom": 0.74, "unenhanced_sommerfeld_coefficient_mJ_per_K2_per_mol_of_atoms": 1.74, "density_g_per_cm3": 7.39, "volume_Å3_per_atom": 16.95, "magnetic_order": "ferrimagnetic", "kind_of_order_is_decided_in_this_method": true, "net_moment_μB_per_formula_unit": 0.29, "dimensions_of_bonding": 3, "is_polar": false, "nearest_neighbours_Å": {"Zr–Cu": 2.8, "Zr–Fe": 2.8}, "neighbours": {"Zr": "4 Cu at 2.80 Å, 4 Fe at 2.80 Å and 6 Zr at 3.24 Å", "Fe": "8 Zr at 2.80 Å and 6 Cu at 3.24 Å", "Cu": "8 Zr at 2.80 Å and 6 Fe at 3.24 Å"}, "lowest_mixture_of_other_formulas": [{"formula": "Zr2Cu", "space_group": "I4/mmm", "share_of_atoms": 0.462, "formation_energy_eV_per_atom": -0.128, "structure_is_from": "the Materials Project"}, {"formula": "ZrFe2", "space_group": "Fd-3m", "share_of_atoms": 0.375, "formation_energy_eV_per_atom": -0.199, "structure_is_from": "the Materials Project"}, {"formula": "Zr7Cu10", "space_group": "Cmce", "share_of_atoms": 0.164, "formation_energy_eV_per_atom": -0.183, "structure_is_from": "the Materials Project"}], "energy_above_that_mixture_meV_per_atom": 89}, "notes_on_the_results": {"notes": ["The relaxed crystal is itself among the listed phases, one built by analogy with a form of Zr₂OsCu."]}, "run_times": {"relaxation_and_ground_state": ["The learned potential PET-OMat, first guess at the structure, which DFT may not use (4 atoms): 9 s on 4 vCPUs (AMD EPYC).", "r²SCAN single point, 4 runs (4 atoms, spin-polarised): from 7 s (5×5×5 k-mesh) to 17 s (8×8×8 k-mesh, light settings) on 4 vCPUs (Intel Xeon), summing to 50 s.", "r²SCAN relaxation (4 atoms, 8×8×8 k-mesh, spin-polarised, 5 steps): 15 s on 4 vCPUs (Intel Xeon).", "r²SCAN relaxation, 3 runs (spin-polarised): from 8 s (4 atoms, 15×15×15 k-mesh, 4 steps) to 26 s (8 atoms, 256 k-points, 5 steps) on 16 vCPUs, summing to 46 s.", "r²SCAN single point, 9 runs: from 5 s (4 atoms, 8×8×8 k-mesh, light settings) to 47 s (16 atoms, 128 k-points, spin-polarised, light settings) on 4 vCPUs (Intel Xeon), summing to 3.7 min.", "r²SCAN single point (16 atoms, 432 k-points, spin-polarised): 26 s on 16 vCPUs (AMD EPYC).", "r²SCAN single point with band energies (4 atoms, 15×15×15 k-mesh, bands at 108 k-points, spin-polarised): 25 s on 4 vCPUs (Intel Xeon).", "Together these used 41 vCPU-minutes."]}}